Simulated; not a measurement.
{"formula": "CuInHfSe3", "space_group": "Cmcm", "property": "orbital make-up of the electronic states", "method": {"name": "r²SCAN, with Löwdin's projections of the states", "program": "our DFT code", "known_error": "In our tests on 61 crystals, our DFT code and VASP agreed within 0.05 eV on a centre and 1 point on a share nine times in ten, but another choice of orbitals often changes a share by 10 to 60% of itself, and typically moves a centre by 0.1 eV, or by 0.3 for an early metal's d and 0.7 for a metal's p."}, "notes": ["Our DFT code projects the states on free atoms' orbitals, made orthogonal by Löwdin's method, and our own script averages over energy, so counts and shares are approximate.", "A shell's centre is the mean energy of the middle 80% of its filled states, over all its element's atoms, and its marks are the means around their 10% and 90% points. Its count includes its share of the bonds, so a formally empty shell has one too.", "Energies are from the valence-band top, and states are counted down to −12 eV, or −17 for In 5s, In 5p, Hf 5d and Se 4p. A shell may have gaps between its marks, so its centre is a mean and needn't be a level. Weight in a distant band can pull a mark far out, and the centre too.", "The shares of the highest filled and the lowest empty state are means over any states that are degenerate with them. Those within 0.3 eV can differ, since a flatter band nearby can outweigh that state.", "The rest of the states lies in shells that aren't named, such as most elements' outer s, or in no orbital, as between the atoms. Most metals' empty p shells aren't projected on, so their neighbours' counts and shares take in part of that weight.", "These states are calculated without spin–orbit coupling, which would split Hf 5d, In 5p and Se 4p.", "The remaining notes are on the crystal's structure and ground state.", "r²SCAN puts Cu's and Ag's filled d levels too high, so such a compound's gap is typically 0.6 to 1.1 eV too narrow, and can close."], "structure": {"cell": {"a": 3.826, "b": 14.474, "c": 10.104}, "sites": [["Cu", "4c", 0, 0.4624, 0.25], ["In", "4c", 0, 0.747, 0.25], ["Hf", "4a", 0, 0, 0], ["Se", "4c", 0, 0.0669, 0.25], ["Se", "8f", 0, 0.3731, 0.0497]], "relaxed_in": "r²SCAN", "starting_structure": "a calculated one from the Open Quantum Materials Database"}, "values": {"filled_shells": {"Cu 3d": {"electrons_per_atom": 9.7, "centre_eV": -2.53, "lower_mark_eV": -3.9, "upper_mark_eV": -1.1}, "In 5s": {"electrons_per_atom": 1.9, "centre_eV": -3.48, "lower_mark_eV": -6.1, "upper_mark_eV": -0.9}, "In 5p": {"electrons_per_atom": 1.0, "centre_eV": null, "lower_mark_eV": null, "upper_mark_eV": -1.5}, "Hf 5d": {"electrons_per_atom": 2.8, "centre_eV": null, "lower_mark_eV": null, "upper_mark_eV": -1.3}, "Se 4p": {"electrons_per_atom": 4.6, "centre_eV": -3.39, "lower_mark_eV": -5.5, "upper_mark_eV": -1.0}}, "shares_within_0.3_eV_of_the_valence_band_top_percent": {"Se 4p": 57, "Cu 3d": 21, "In 5s": 13, "Hf 5d": 6, "In 5p": 1, "the rest": 2}, "shares_within_0.3_eV_of_the_conduction_band_bottom_percent": {"Hf 5d": 73, "Se 4p": 11, "In 5p": 5, "Cu 3d": 2, "In 5s": 1, "the rest": 8}, "shares_of_the_highest_filled_state_percent": {"Se 4p": 50, "In 5s": 28, "Cu 3d": 18, "In 5p": 1, "the rest": 3}, "shares_of_the_lowest_empty_state_percent": {"Hf 5d": 82, "In 5p": 7, "Se 4p": 6, "Cu 3d": 1, "the rest": 4}}, "ground_state": {"method": "r²SCAN", "program": "our DFT code", "energy_above_hull_meV_per_atom": 74, "magnetic_order": "none"}, "notes_on_the_results": {"notes": ["Part of In 5p lies far down, among the s bands, which pull its lower mark down to −13.6 eV, and can pull its centre too, which comes out at −5.50 eV, so neither is given as a value.", "Part of Hf 5d lies far down, among the s bands, which pull its lower mark down to −10.7 eV, and can pull its centre too, which comes out at −3.82 eV, so neither is given as a value."]}, "run_times": {"this_property": ["Our DFT code, r²SCAN single point with density of states (12 atoms, 192 k-points, 1,350-point k-mesh for the density of states): 46 s on 16 vCPUs (AMD EPYC)."]}}